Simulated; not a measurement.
{"formula": "Sr7Zr(BO3)6", "space_group": "R-3", "property": "spin–orbit splittings at the band edges", "method": {"name": "r²SCAN with spin–orbit coupling", "program": "dft", "known_error": "In our tests on 11 semiconductors with no atom heavier than tellurium, r²SCAN's split-off energies were typically 5% under the measured ones (in Carrier and Wei, arXiv:cond-mat/0403409), while its gaps are usually too narrow, and its spin splittings have had only one test against measurement (Sakano et al., arXiv:1205.3005)."}, "notes": ["The bands, and so the gap, were made self-consistent with spin–orbit coupling, with no atom moved.", "The crystal has an inversion, which with time reversal keeps every level twofold, so no band's spins are split.", "Coordinates of k are in the reciprocal axes of the conventional cell.", "The remaining notes are on the crystal's structure and ground state.", "The gap in r²SCAN is typically 20 to 30% too narrow, by our tests."], "caution": "Some of these results are doubtful; see the notes after them.", "structure": {"cell": {"a": 12.511, "c": 9.448}, "sites": [["Sr", "3a", 0, 0, 0], ["Sr", "18f", 0.0415, 0.4618, 0.3177], ["Zr", "3b", 0, 0, 0.5], ["B", "18f", 0.055, 0.1997, 0.2426], ["O", "18f", 0.0093, 0.7441, 0.7973], ["O", "18f", 0.0423, 0.1575, 0.3837], ["O", "18f", 0.0501, 0.8678, 0.1564]], "relaxed_in": "r²SCAN", "starting_structure": "a calculated one from the Materials Cloud three-dimensional crystals database, as copied in the data set Massive Atomic Diversity"}, "values": {"r²SCAN_gap_without_the_coupling_eV": 4.68, "r²SCAN_gap_with_the_coupling_eV": 4.68, "valence_top_at": "near k = (0.56, −0.54, 0.17)", "conduction_bottom_at": "Γ", "valence_spin_splitting_meV": 0, "valence_spin_splitting_coefficient_α_eV_Å": 0, "conduction_spin_splitting_meV": 0, "conduction_spin_splitting_coefficient_α_eV_Å": 0}, "ground_state": {"method": "r²SCAN", "program": "dft", "energy_above_hull_meV_per_atom": 0, "magnetic_order": "none"}, "notes_on_the_results": {"notes": ["Without the coupling, the conduction edge at Γ has three levels within 216 meV. With it, the second pair of levels there lies 200 meV higher than the first, and the third 244 meV higher. The closest fit to one threefold level has a split-off energy of 61 meV. That doesn't count as a value, since unrelated levels can fit an energy so far under their spread by chance.", "Without the coupling, the valence edge isn't a threefold level that lies clear of the other bands, so it gets no split-off energy."]}, "run_times": {"this_property": ["r²SCAN+SOC single point with band energies (32 atoms, 3×3×3 k-mesh, with a search for the band edges over many further k-points): 18 s on 16 vCPUs (AMD EPYC)."]}}